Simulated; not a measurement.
{"formula": "CsBaTiF6", "space_group": "Imma", "property": "electric field gradients and quadrupole couplings", "method": {"name": "r²SCAN+U (U = 1.4 eV on Ti)", "program": "dft", "known_error": "In our tests on 74 crystals, none a known magnet or with a U, 83 quadrupole couplings lay typically 10% from the measured ones, but small ones can be far off, and in four salts with nearly degenerate d orbitals Fe's Mössbauer splittings were mostly 1.6 to 3 times too large."}, "notes": ["The gradients are for atoms at rest. Vzz is the tensor's principal value of largest size. A coupling is the size of eQVzz/h, for the isotope's tabulated quadrupole moment Q (Stone, IAEA, INDC(NDS)-0833, 2021). A site's number counts its element's sites in the structure's order.", "The gradients are those of the magnetic state, whose order, uneven filling of the orbitals or slight distortion can give a site a gradient or an asymmetry that the structure's symmetry forbids. Where it makes a site's atoms differ, the largest is given. An NQR line leaves out the hyperfine field of that order, which would split it.", "The remaining notes are on the crystal's structure and ground state.", "In our tests on five chlorides and bromides, the gap in r²SCAN with a U was up to 1.5 eV too narrow. We have tested no fluoride, whose gap may be several eV too narrow.", "r²SCAN+U can choose the wrong magnetic order, or give one to a crystal that really has none.", "A U can give moments to a compound with one d electron that really has none, as it does the metal SrVO₃, and VO₂, whose ions really pair."], "caution": "The crystal's structure or ground state is in some doubt; see the notes after the results.", "structure": {"cell": {"a": 7.743, "b": 8.514, "c": 10.591}, "sites": [["Cs", "4e", 0, 0.25, 0.5936], ["Ba", "4a", 0, 0, 0], ["Ti", "4c", 0.25, 0.25, 0.25], ["F", "4e", 0, 0.25, 0.1841], ["F", "4e", 0, 0.25, 0.8729], ["F", "16j", 0.2131, 0.0847, 0.3746]], "relaxed_in": "r²SCAN+U (U = 1.4 eV on Ti)", "starting_structure": "a calculated one from the Alexandria database"}, "values": {"sites": {"Cs": {"Vzz_1e21_V_per_m2": 7.69, "asymmetry": 0.71, "isotope": "133Cs", "quadrupole_coupling_size_MHz": 0.638, "highest_NQR_line_MHz": 0.129}, "Ba": {"Vzz_1e21_V_per_m2": 10.5, "asymmetry": 0.8, "isotope": "137Ba", "quadrupole_coupling_size_MHz": 59.8, "highest_NQR_line_MHz": 32.9}, "Ti": {"Vzz_1e21_V_per_m2": -7.5, "asymmetry": 0.65, "Vzz_axis": "at 46° to its shortest bond (to F)", "isotope": "49Ti", "quadrupole_coupling_size_MHz": 44.8, "highest_NQR_line_MHz": 9.18}, "F1": {"Vzz_1e21_V_per_m2": 5.2, "asymmetry": 0.11}, "F2": {"Vzz_1e21_V_per_m2": 0.83, "asymmetry": 0.68}, "F3": {"Vzz_1e21_V_per_m2": 3.64, "asymmetry": 0.07}}}, "ground_state": {"method": "r²SCAN+U", "program": "dft", "energy_above_hull_meV_per_atom": 37, "magnetic_order": "ferromagnetic", "kind_of_order_is_decided_in_this_method": false}, "notes_on_the_results": {"notes": ["The remaining notes are on the crystal's structure and ground state.", "The magnetic order is undecided, since the lowest states are too close to rank with confidence.", "The electrons with a U may settle in several states, and this is the lowest that a search found in this cell."]}, "run_times": {"this_property": ["r²SCAN+U single point with electric field gradients (18 atoms, 128 k-points, spin-polarised): 35 s on 16 vCPUs (Intel Xeon)."]}}